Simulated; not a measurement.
{"material": "amorphous Al₇₀Mg₂₄La₆ oxide", "nominal_atomic_percent": {"Al": 29.41, "La": 2.52, "Mg": 10.08, "O": 57.98}, "how_its_cells_were_made": "The learned potential PET-MAD-S 1.6 cooled 6 melts of about 100 atoms (starting temperature 3100 to 3700 K) at 67 to 82 K/ps, with its pressure corrected to DFT's, to 45% of their starting temperature, and then to 300 K in a few ps. VASP, in r²SCAN+rVV10 without spin, then relaxed each glass's atoms and volume at 0 K. Springs kept the hot anions from pairing. So fast a quench leaves more disorder than a real glass has, and the composition may really crystallise or unmix.", "cell": "Number 5 of 6. One cell's values scatter about the glass's.", "atoms_in_the_cell": {"Al": 29, "La": 3, "Mg": 10, "O": 58}, "structure": {"method": "A learned potential's quench, last relaxed in r²SCAN+rVV10 by our DFT code.", "cubic_cell_side_angstrom": 10.384, "positions_angstrom": {"Al": [[6.05, 2.41, 3.35], [2.99, 5.21, 8.06], [4.3, 6.2, 10.31], [8.7, 0.01, 8.62], [6.52, 9.41, 6.67], [1.3, 10.1, 7.69], [0.33, 4.71, 7.31], [5.28, 1.92, 0.26], [0.68, 2.15, 2.23], [0.51, 4.63, 4.66], [1.6, 7.37, 1.62], [8.83, 2.71, 3.39], [6.48, 5.26, 3.93], [6.63, 1.76, 7.58], [3.83, 8.55, 8.05], [4.97, 9.45, 0.92], [2.12, 10.21, 0.44], [1.79, 7.5, 6.35], [7.02, 4.42, 1.09], [3.67, 1.07, 2.98], [8.87, 7.33, 1.83], [3.74, 0.77, 8.8], [4.9, 3.51, 6.08], [7.83, 1.5, 1.02], [7.98, 4.21, 6.23], [4.25, 0.67, 5.7], [8.59, 5.34, 8.97], [5.76, 7.04, 2.12], [2.35, 3.32, 9.89]], "La": [[8.75, 7.43, 6.41], [0.55, 9.71, 4.02], [3.35, 4.35, 2.35]], "Mg": [[3.69, 8.62, 3.82], [7.14, 9.75, 3.43], [7.12, 7.92, 9.56], [3.58, 5.91, 5.04], [9.79, 9.66, 0.9], [1.89, 2.03, 5.25], [0.23, 7.83, 9.28], [5.67, 6.29, 7.26], [9.67, 1.89, 6.09], [10.08, 4.53, 1.35]], "O": [[8.67, 0.46, 10.28], [3.52, 10.29, 7.23], [10.2, 1.56, 3.85], [0.07, 6.48, 1.76], [10.11, 9.45, 8.27], [5.42, 1.51, 8.83], [7.23, 6.29, 8.43], [4.97, 6.19, 3.53], [7.01, 5.63, 5.6], [3.93, 6.77, 8.64], [5.34, 8.22, 7.12], [6.13, 0.39, 0.79], [7.42, 6.56, 2.61], [5.91, 0.62, 6.43], [7.47, 9.02, 5.26], [0.83, 0.62, 6.26], [1.99, 8.24, 3.03], [8.98, 8.95, 2.62], [5.44, 8.75, 2.66], [3.51, 2.0, 10.17], [1.59, 3.97, 8.45], [3.02, 0.06, 4.46], [6.43, 3.39, 6.95], [1.39, 3.47, 0.98], [8.34, 1.33, 7.55], [2.12, 5.1, 4.12], [1.99, 8.4, 7.86], [8.46, 5.03, 0.3], [5.52, 7.73, 0.4], [7.49, 1.38, 2.88], [10.07, 6.18, 8.45], [8.94, 4.07, 7.76], [3.62, 4.59, 9.71], [3.27, 7.71, 5.5], [4.24, 5.0, 6.72], [9.3, 2.51, 1.56], [6.81, 2.84, 0.34], [1.24, 8.62, 0.38], [3.03, 6.48, 1.13], [8.81, 7.95, 0.15], [5.32, 3.78, 4.39], [4.79, 2.41, 2.02], [9.67, 5.4, 5.73], [8.27, 2.94, 5.08], [7.49, 9.21, 8.14], [3.67, 2.3, 6.11], [5.15, 1.04, 4.07], [4.03, 9.53, 9.64], [2.32, 2.25, 3.19], [5.53, 5.38, 1.05], [0.69, 3.4, 5.96], [0.88, 0.53, 1.5], [3.5, 10.27, 1.63], [1.78, 5.84, 6.87], [10.11, 4.04, 3.24], [0.34, 8.07, 5.64], [1.89, 0.54, 9.15], [7.19, 3.94, 2.83]]}}, "density": {"method": "The volume that VASP's r²SCAN+rVV10 gave after the learned potential's quench.", "known_error": "It was 4% from the measured density (root mean square) in 45 oxide glasses and dense films.", "g_per_cm3": 3.51}, "thermal_conductivity": {"method": "Calculated by the harmonic theory of Allen and Feldman, in r²SCAN+rVV10 without spin, by our plane-wave PAW DFT code. That relaxed the cell's atoms again at its volume, to 0.003 eV/Å, and found its force constants by perturbation theory, at 500 eV and Γ. They were interpolated to 4×4×4 wavevectors, with the long-ranged forces of the Born charges. A mode's diffusivity sums its couplings to the others by the heat flux, and we gave that sum's delta function a Gaussian's standard deviation of 1.4 meV, which is four spacings of the lower half of the modes. The modes have Bose–Einstein statistics, and the structure is frozen at every temperature. Anharmonicity, the long free paths of sound waves, any electrons' heat and a film's interfaces are left out.", "known_error": "It usually reads low, and it failed its check on films. For about 55 bulk oxide glasses at room temperature, it gave a median 0.8 of the measured value, and 0.65 to 1.1 for eight in ten. About a quarter of those were measured as diffusivities, which we multiplied by our own heat capacities. For 19 oxide and nitride films the median was 0.8 too, but that range was 0.5 to 1.6, and it predicted the changes between one laboratory's films no better than assuming none. In–Zn and In–Ga–Zn oxides read 0.45 to 0.75, and no oxide of Hf or Zr could be checked. Other temperatures are nearly unchecked, and the cold values can be much lower still, as Si₃N₄'s was at 100 K.", "at_300_k_w_per_m_k": 1.37, "along_x_y_and_z_at_300_k_w_per_m_k": [1.45, 1.32, 1.35], "by_temperature_w_per_m_k": {"100 K": 0.517, "150 K": 0.829, "200 K": 1.07, "250 K": 1.24, "300 K": 1.37, "400 K": 1.53, "500 K": 1.63, "600 K": 1.68}}, "dielectric_response": {"method": "Perturbation theory in r²SCAN+rVV10 by our DFT code, on a shifted 2×2×2 mesh, with the ions' part from the harmonic modes at Γ. One soft mode can dominate that part in a cell.", "known_error": "These weren't themselves checked against measurements. In 356 oxide cells both constants were a median 2% above those of a method in VASP, whose static constant erred by about 25% against measured oxides. That one was 1.6 to 1.8 times too high for five of nine films with much La or Zr, and only 0.4 to 0.6 of the four highest measured constants, those of Nb₂O₅, SrTa₂O₆, LaLuO₃ and a bismuth borate.", "electronic_dielectric_constant": 2.95, "static_dielectric_constant": 10.1, "mean_born_charges_e": {"Al": 2.71, "La": 3.87, "Mg": 2.02, "O": -1.91}}, "run_times": ["r²SCAN+rVV10 relaxation, perturbation theory with a field and Allen–Feldman sums in our DFT code (100 atoms): 378 s on 16 vCPUs (AMD EPYC)."]}